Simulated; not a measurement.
{"property": "binding energies and charge levels of a defect pair", "host": "germanium", "formula": "Ge", "space_group": "Fd-3m", "defect": "Al on a site of Ge next to P on a site of Ge", "symbol": "Al_Ge–P_Ge", "method": "The defects' values and the gaps are calculated by DFT, and not measured. The main ones are the hybrid HSE06's, with r²SCAN's beside them where those were obtained. The program is the DFT code, a plane-wave PAW code, at 420 eV, with one mean-value k-point in each supercell. In every functional the cell is held at r²SCAN's lattice, and the host's sites and the distances between them are r²SCAN's. At each charge r²SCAN relaxed many starts in the small cell (sites, bonds made or broken, spins and random moves), and the best of those in the main cell. HSE06 then relaxed the best few at the charges that might be stable, with further starts where a carrier might settle on one atom. In the main cell the lowest states' energies add r²SCAN's change from that k-point to a 2×2×2 mesh. Charged cells have Kumagai and Oba's correction (Phys. Rev. B 89, 195205), by our own code, with the static permittivity. Band edges are the perfect crystal's in the same functional, a hybrid's from a coarse mesh plus r²SCAN's change to a fine one, and they aren't shifted to the measured gap. As a check of the size, r²SCAN's lowest structures were relaxed again in the large cell. There is no spin–orbit coupling, dispersion term or vibrational energy. Each run's spin is collinear and fixed. Open shells with no net spin were tried only on dangling bonds in a covalent crystal, or where some moments had turned over by themselves. Holes on separate anions were mostly tried only with parallel spins, so their net spin is undecided.", "known_error": "Against 60 measured levels of pairs, most of them in Si and none a deep one in an oxide, this method's HSE06 missed by 0.09 eV on average and by at most 0.42, so close levels or spins may be in the wrong order, and 14 of the 60 came out metastable or at or beyond a band's edge. Against 18 measured binding energies HSE06 missed by 0.21 eV on average and by at most 0.74, nearly always binding too strongly. Other functionals' values weren't checked against measurements. Levels in wide-gap oxides and nitrides are probably less sure, since they move with the share of exact exchange. The large cell moved about 95% of r²SCAN's levels and bindings by 0.09 eV or less, though it tends to move a layered host's further. Searching 61 defects again, with three times the random moves, found a lower state in HSE06 for 5 of them, by 0.2 to 0.5 eV, and at 7 of 183 stable charges.", "definitions": "The two parts are nearest neighbours of their kinds of site, and an interstitial lies beside its partner or on an atom beside it. A binding energy is the separate parts' energy less the pair's, so it's positive where they attract. At a fixed charge the parts share it in the cheapest way that their counted states allow, which may leave a hole (h⁺) or an electron (e⁻) to the crystal. At a given Fermi level each has its own stable charge, and electrons come and go at that level. A neutral defect is the lowest of its neutral state and its charged ones with their carriers given to the crystal, at the band's edge or self-trapped. Each charge has the lowest sites, shape and spin that were found for it, so a level may join states on unlike sites. Levels are thermodynamic. Stable charges, structures and unlabelled values are HSE06's. A level at or just beyond an edge is of a localised state, and may lie inside the real gap, above all where HSE06's is too narrow. Another functional's values are for the same charges, from its own valence band, and may lie outside its own gap. They're left out where no such state was obtained in it, or its lowest isn't counted. A state isn't counted if a carrier has over 30% of its weight spread on the far half of the atoms, so shallow, hydrogen-like levels are missing, and such a donor or acceptor shows as charged across the gap. Nor is one in which the host breaks down at an extreme charge, by joining its anions with more holes than the parts bring or by further atoms leaving their sites, though most that have a milder charge's shape do count, as do most pairs with v_O at +2. Such states weren't searched in full. A state's energy is its cell's less the perfect cell's, with its electrons exchanged at the valence band's top and no reservoir for its atoms. Its nearest atoms are in Å from its middle. An atom's moment is the spin in its share of the cell, which can be a neighbour's dangling bond's. A small v is a vacancy.", "notes_with_values_in_HSE06_unless_they_name_another_method": [], "band_gap_eV": {"HSE06": 0.75, "r2SCAN": 0.35}, "binding_energies": {"at_fixed_charge": [{"reaction": "Al_Ge(-1) + P_Ge(+1) → Al_Ge–P_Ge(0)", "binding_eV": {"HSE06": 0.67, "r2SCAN": 0.66, "r2SCAN_in_the_large_cell": 0.65}}], "by_fermi_level_in_HSE06": [{"fermi_level": "the valence band's top", "reaction": "Al_Ge(-1) + P_Ge(+1) → Al_Ge–P_Ge(0)", "binding_eV": {"HSE06": 0.67}}, {"fermi_level": "mid-gap", "reaction": "Al_Ge(-1) + P_Ge(+1) → Al_Ge–P_Ge(0)", "binding_eV": {"HSE06": 0.67}}, {"fermi_level": "the conduction band's bottom", "reaction": "Al_Ge(-1) + P_Ge(+1) → Al_Ge–P_Ge(0)", "binding_eV": {"HSE06": 0.67}}], "between_neutral_defects_in_HSE06": {"binding_eV": {"HSE06": 1.42}, "with_their_carriers_in_the_crystal": ["Al_Ge(-1)", "P_Ge(+1)"]}, "further_apart_in_r2SCAN": {"charge": 0, "about": "Some pairings beyond nearest neighbours, on the nearest pair's kinds of site, each relaxed once at its spin, with no search. A negative energy means that it's bound more strongly.", "pairings": [{"sites_apart_Å": 4.01, "energy_above_the_nearest_pair_eV": {"r2SCAN": 0.42}}, {"sites_apart_Å": 4.71, "energy_above_the_nearest_pair_eV": {"r2SCAN": 0.48}}, {"sites_apart_Å": 5.68, "energy_above_the_nearest_pair_eV": {"r2SCAN": 0.5}}]}}, "stable_charges_in_HSE06": [0], "charge_transition_levels": [], "parts_alone": {"Al_Ge": {"stable_charges_in_HSE06": [-1], "charge_transition_levels": []}, "P_Ge": {"stable_charges_in_HSE06": [1], "charge_transition_levels": []}}, "states": [{"method": "HSE06, with r²SCAN's change to the finer mesh in its energy", "charge": 0, "stable_for_fermi_levels_eV": [0.0, 0.75], "net_spin_μB": 0, "structure": "One Al lies on a 4-fold site of Ge, with 1 P at 2.42 Å and 3 Ge at 2.46 to 2.47 Å. One P lies on a 4-fold site of Ge, with 3 Ge at 2.41 Å and 1 Al at 2.42 Å. Those two atoms are 2.42 Å apart.", "energy_eV": {"HSE06": 7297.472}, "of_which_Kumagai_Oba_correction_eV": 0, "nearest_atoms": ["Al -0.70 -0.70 -0.70", "P 0.70 0.70 0.70", "Ge -0.72 2.07 2.08", "Ge 2.07 -0.72 2.08", "Ge 2.07 2.07 -0.72", "Ge 0.67 -2.15 -2.14", "Ge -2.15 0.67 -2.14", "Ge -2.15 -2.15 0.67"]}], "search": {"charges_tried": [-2, -1, 0, 1, 2], "r2SCAN_relaxations_in_the_small_cell": 204, "r2SCAN_relaxations_in_the_main_cell": 12, "HSE06_relaxations": 1}, "host_crystal": {"lattice": "relaxed in r²SCAN", "primitive_cell_Å": ["0.0000 2.8377 -2.8377", "-2.8373 -2.8377 0.0000", "0.0000 2.8377 2.8377"], "atoms_Å": ["Ge -2.1280 0.7094 -2.1283", "Ge -0.7093 2.1283 2.1283"], "static_permittivity_in_r2SCAN_xx_yy_zz": [17.6, 17.6, 17.6], "supercells": {"small": {"atoms": 64, "nearest_image_Å": 11.3}, "main": {"atoms": 216, "nearest_image_Å": 17.0, "matrix": [[3, 6, 3], [3, 0, 3], [3, 0, -3]], "k_point": [0.23, -0.23, -0.25]}, "large": {"atoms": 440, "nearest_image_Å": 23.7}}}, "run_times": ["search of many r²SCAN relaxations, four at a time, in the small cell, 9 runs (64 atoms): 490 to 2,868 s each on 16 vCPUs (AMD EPYC).", "r²SCAN relaxation, in the main cell: 79 s on 32 vCPUs (AMD EPYC).", "r²SCAN relaxation, in the main cell, 15 runs: 6 to 11 s each on one H100.", "HSE06 band edges, in the primitive cell (2 atoms): 10 s on 32 vCPUs (AMD EPYC).", "r²SCAN band edges, in the primitive cell, 2 runs (2 atoms): 6 to 20 s each on 32 vCPUs (AMD EPYC).", "HSE06 relaxation, in the main cell, 2 runs: 16 to 18 s each on one H100.", "r²SCAN single point, in the main cell on 2×2×2 k-points: 239 s on 32 vCPUs (AMD EPYC).", "r²SCAN single point, in the main cell on 2×2×2 k-points, 9 runs: 10 to 19 s each on one H100.", "r²SCAN single point, in the main cell: 5 s on one H100.", "r²SCAN relaxation, in the large cell, 2 runs: 14 to 20 s each on one H100."]}